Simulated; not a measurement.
{"material": "amorphous Si₃₅N₃₃H₂₁C₁₁ at 2.658 g/cm³", "nominal_atomic_percent": {"C": 11.0, "H": 21.0, "N": 33.0, "Si": 35.0}, "how_its_cells_were_made": "Learned potentials (NEPs) cooled 6 melts of about 118 atoms (starting temperature 4000 K) at 8.7 to 35 K/ps, at the stated density. Of several coolings of each, the amorphous one of lowest energy was annealed by the learned potential PET-MAD. The amorphous ones were 1 from NEP89 and 5 from the NEP fitted to PBEsol. VASP, in r²SCAN+rVV10 without spin, then relaxed each glass's atoms at 0 K. Springs hindered gas molecules from forming while it was hot. The density is an input. So fast a quench leaves far more dangling bonds than a real film has, and the composition may really crystallise or unmix.", "cell": "Number 4 of 6. One cell's values scatter about the glass's.", "atoms_in_the_cell": {"C": 13, "H": 24, "N": 38, "Si": 41}, "structure": {"method": "A learned potential's quench, last relaxed in r²SCAN+rVV10 by our DFT code.", "cubic_cell_side_angstrom": 10.521, "positions_angstrom": {"C": [[5.52, 5.36, 3.82], [7.01, 3.2, 5.25], [7.58, 7.42, 1.36], [1.49, 5.76, 1.75], [6.96, 0.28, 4.04], [1.92, 6.87, 9.62], [8.04, 6.37, 5.34], [1.22, 3.43, 6.38], [4.23, 0.01, 9.45], [3.66, 9.35, 6.09], [1.51, 2.91, 1.11], [2.45, 7.97, 0.07], [10.51, 2.79, 1.03]], "H": [[10.28, 1.72, 1.01], [7.32, 6.23, 6.14], [1.8, 1.93, 1.53], [5.87, 5.07, 4.81], [7.21, 4.17, 5.7], [6.38, 5.48, 3.18], [4.9, 4.54, 3.46], [7.76, 7.3, 4.83], [7.94, 5.57, 4.62], [10.09, 3.16, 0.09], [4.54, 0.7, 8.67], [4.32, 9.52, 9.03], [3.16, 9.36, 7.07], [9.28, 9.7, 6.02], [3.35, 1.36, 1.17], [1.51, 0.11, 10.33], [6.72, 3.31, 4.22], [1.24, 1.77, 9.14], [2.74, 6.16, 9.46], [3.39, 8.37, 10.21], [7.98, 2.69, 5.24], [3.19, 0.19, 9.67], [6.47, 1.26, 3.95], [7.49, 7.41, 2.46]], "N": [[8.52, 8.1, 8.59], [0.22, 5.77, 4.53], [8.09, 2.41, 2.35], [4.13, 2.08, 5.89], [10.26, 8.79, 0.03], [4.05, 0.17, 3.68], [7.45, 5.42, 8.54], [4.68, 6.7, 1.33], [2.29, 6.95, 6.49], [1.01, 8.94, 4.85], [5.69, 1.81, 0.83], [10.22, 5.93, 7.53], [9.49, 5.85, 10.28], [6.79, 4.59, 0.93], [1.59, 9.63, 2.21], [4.9, 5.24, 9.44], [8.52, 10.42, 1.25], [4.02, 4.0, 1.43], [6.9, 10.34, 9.69], [6.62, 9.4, 6.98], [6.04, 3.08, 7.94], [3.08, 7.47, 3.51], [5.98, 7.84, 9.55], [9.19, 5.14, 2.35], [5.49, 9.45, 1.55], [2.51, 3.99, 4.09], [10.44, 3.03, 3.81], [5.24, 7.0, 7.13], [3.89, 4.55, 6.89], [9.92, 0.26, 3.52], [5.6, 8.3, 4.41], [7.94, 2.48, 10.05], [9.93, 7.97, 2.66], [9.39, 0.33, 8.82], [3.59, 2.9, 9.44], [1.01, 4.32, 9.24], [0.54, 8.72, 7.75], [9.13, 3.17, 7.75]], "Si": [[0.14, 4.12, 7.74], [3.88, 6.21, 6.38], [8.86, 6.38, 8.74], [5.87, 7.9, 0.81], [8.29, 0.73, 10.11], [5.49, 9.76, 3.37], [2.51, 8.13, 5.1], [9.5, 3.41, 2.44], [5.36, 8.53, 6.18], [0.86, 4.15, 4.71], [7.62, 3.55, 8.59], [9.32, 1.39, 7.33], [0.74, 5.63, 10.42], [7.09, 2.84, 0.98], [1.0, 1.43, 6.36], [10.38, 8.71, 6.12], [5.9, 6.37, 8.63], [3.42, 0.53, 5.3], [5.56, 0.14, 0.24], [1.29, 7.17, 7.88], [2.91, 7.1, 1.76], [4.14, 2.49, 0.56], [0.55, 1.41, 4.14], [3.05, 3.47, 5.79], [9.01, 8.67, 1.25], [7.16, 0.36, 6.11], [4.58, 6.88, 4.18], [4.56, 3.89, 8.41], [5.09, 5.14, 0.7], [2.42, 4.15, 2.24], [5.85, 2.24, 6.37], [8.37, 0.69, 2.8], [9.8, 6.52, 5.81], [8.22, 5.69, 1.03], [0.32, 9.3, 3.31], [6.98, 8.97, 8.66], [1.88, 2.94, 9.78], [2.5, 0.51, 2.88], [10.48, 6.25, 2.85], [1.32, 9.35, 0.53], [9.87, 9.18, 8.91]]}}, "density": {"method": "It's an input.", "g_per_cm3": 2.66}, "pressure": {"method": "The static pressure at that density, in r²SCAN+rVV10 by our DFT code.", "known_error": "It was within 1.5 GPa of VASP's in 19 films. It depends on the quench, and isn't a prediction of a deposited film's stress.", "gpa": -4.8}, "thermal_conductivity": {"method": "Calculated by the harmonic theory of Allen and Feldman, in r²SCAN+rVV10 without spin, by our plane-wave PAW DFT code. That relaxed the cell's atoms again at its volume, to 0.003 eV/Å, and found its force constants by perturbation theory, at 500 eV and the k-point (¼, ¼, ¼). They were interpolated to 4×4×4 wavevectors, with the long-ranged forces of the Born charges. A mode's diffusivity sums its couplings to the others by the heat flux, and we gave that sum's delta function a Gaussian's standard deviation of 1.8 meV, which is four spacings of the lower half of the modes. The modes have Bose–Einstein statistics, and the structure is frozen at every temperature. Anharmonicity, the long free paths of sound waves, any electrons' heat and a film's interfaces are left out.", "known_error": "It failed its check, and can read far too low. For 17 films of silicon nitride, silicon and carbon at room temperature, it gave a median 0.7 of the measured value, and 0.4 to 1.0 for eight in ten. It told them apart no better than one constant does. Hydrogenated silicon came out at a third of the measured value, and a bulk diamond-like carbon at under a tenth. Three carbon films read 0.8 to 1.5 at room temperature, and 0.4 to 0.9 at 100 K.", "cautions": ["Some of these results are doubtful; see the notes after them."], "at_300_k_w_per_m_k": 1.21, "along_x_y_and_z_at_300_k_w_per_m_k": [1.14, 1.28, 1.21], "by_temperature_w_per_m_k": {"100 K": 0.479, "150 K": 0.752, "200 K": 0.954, "250 K": 1.1, "300 K": 1.21, "400 K": 1.35, "500 K": 1.44, "600 K": 1.49}, "notes_on_the_results": {"cautions": ["In this cell, halving or doubling the Gaussian changes the value at 100 K by 20%."]}}, "dielectric_response": {"method": "Perturbation theory in r²SCAN+rVV10 by our DFT code, on a shifted 2×2×2 mesh, with the ions' part from the harmonic modes at Γ. One soft mode can dominate that part in a cell.", "known_error": "These weren't checked against measurements, and defect levels in a quenched cell's gap can inflate them. In 16 cells the electronic constant was a median 7% above that of a method in VASP, and the static one 11%.", "electronic_dielectric_constant": 5.38, "static_dielectric_constant": 9.48, "mean_born_charges_e": {"C": -1.36, "H": -0.01, "N": -2.66, "Si": 2.9}}, "run_times": ["r²SCAN+rVV10 relaxation, perturbation theory with a field and Allen–Feldman sums in our DFT code (116 atoms): 668 s on 16 vCPUs (AMD EPYC)."]}